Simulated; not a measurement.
{"film": "amorphous MgSiO₃", "gas": "H₂O", "method": "Plane-wave PAW DFT in VASP 6.6.1, at Γ, in fixed periodic cells with one neutral molecule or atom of the gas. The learned potential PET-MAD-S 1.6, with D3, proposed the sites and paths, and chose the optimiser's steps. Any structure here was then relaxed on r²SCAN+rVV10's own forces, with a cutoff of 400 eV and VASP's standard PAW datasets for most non-metals. Those settings also gave the vibrations, and leave multiple bonds such as N₂'s about 1% too long. Energies are single points at those structures, with more accurate datasets and a cutoff of 600 eV, in r²SCAN+rVV10, rev-vdW-DF2, PBE0-D3(BJ) and r²SCAN. The last lacks long-range dispersion, and any of them may prefer another site or path than the first's. Spin is assumed to be absent. Energies have no zero-point or thermal term, unless they say so.", "cells": "The film is modelled by 5 periodic cells, with no surface, which were chosen from 8 for a low energy and a wide gap. They were quenched from the melt, with springs to keep hot anions from pairing: 5 by the learned potential NEP89, under 1 GPa, at a median of about 9 K/ps. The learned potential PET-MAD-S 1.6 then annealed each briefly and kept whichever of 210 or more local disturbances lowered it, and r²SCAN+rVV10 relaxed it to zero stress. This case tried 5 of them, with their atoms relaxed again in VASP.", "check_against_measurements": "This case has no verdict of its own. r²SCAN+rVV10's medians, with zero-point energy, were compared with measurements by marks that were set beforehand. Plain, melt-quenched amorphous SiO₂ passes, against silica glass. For He, Ne, H₂, O₂, Ar and N₂ the barriers to diffusion are off by 0.11 eV (14%) on average, and the permeabilities, at 200 to 1,000 °C, by a factor of 5. With Kr too, the permeabilities' activation energies are off by 0.16 eV (19%). Ar's barriers are too high, and O₂'s and N₂'s too low. SiO₂ of ordinary density that was built by bond switching is too open: its permeabilities are about 30 times too high, and their activation energies just miss their mark of 25%. A looser set of four barriers to diffusion, whose real films may differ from these cells, is off by 44%, and misses its mark of 35%. He's in amorphous ZrSiO₄ is within 1%, and water's is too low by under 10% in SiO₂ and by about a quarter in porous SiCOH, but H₂'s in hydrogenated carbon is six times too high. Against membranes that probably have pores or defects, with no mark, the activation energies of He and H₂ in SiC:H are six to eight times too high, and in the most methylated SiCOH, He's is about 20% too high and CO₂'s a third of the measured one. So a deposited film may pass a gas far more easily than these cells do.", "known_errors": "These are of the barrier to permeation in r²SCAN+rVV10, with percentages of the values' mean size. A case's cells scatter by 0.42 eV (37%) on average, as a standard deviation, so a median of five is itself rough. In cells of 22 films, nearly all of light elements, eight k-points or single points in a second code (our DFT code) each moved it by under 0.01 eV (under 1%) on average. Relaxing at the final settings moved it by 0.02 eV (1%), mostly through one cell that fell by a fifth. In the learned potential, eight copies of the cell with one molecule lowered it by 0.04 eV (3%) on average, and by up to 0.12 eV, in the 20 that converged. A harder search from another seed gave the same value, to 0.03 eV, in 24 of 28 cells, a lower one in two, a higher one in one, and no path in one. ", "film_alone": {"atoms_in_a_cell": {"Mg": 22, "O": 66, "Si": 22}, "density_g_per_cm3": 2.81, "median_gap_at_Γ_eV": {"r²SCAN+rVV10": 4.24, "rev-vdW-DF2": 3.65, "PBE0-D3(BJ)": 6.2, "r²SCAN": 4.34}}, "definitions": "A cell's path is the lowest that was found on which the gas can go on without end, in any one direction, through the periodic film. A window is a narrow place between two voids, and a top is a maximum of the energy along a path. The barrier to permeation is the highest top's energy minus the free gas's, and is negative where the whole path lies below that. The barrier to diffusion is that top's energy minus the cell's lowest site's, for a gas that has come to equilibrium among the sites. The gas has to stay whole, with no new covalent bond, though it may bind to a metal's ion, and H₂O, NH₃, HF and H₂ to any cation. Nothing here includes pinholes, cracks, grain boundaries, pores wider than a cell or transport after a reaction, any of which can carry far more in a real film. The potential searched the windows, dropping any hop in which the gas reacts, and it alone shows that a path joins up. DFT converged those of its tops that could be the highest, and their rivals, and then relaxed to both sides of the highest. A ring is a loop of the film's bonds at that top. The gas is followed in straight lines from the top to the minima on both sides, and may cross the smallest ring well before or after the top, which counts only if that ring is still whole. A larger ring is also named if one was found around the gas at the top. A top's lowest vibration is taken for the one along the path, and is left out. The gas's vibrations are harmonic, with the film held. One whose force constant is negative or under 0.05 eV/Å² is listed as soft, and is raised to that wherever it's used. The film's strain energy is that of its atoms as they stand, with the gas taken away, minus the relaxed film's. Two of the film's atoms count as bonded up to 0.33 Å beyond their covalent radii's sum, but not a metal to a metal, Si or Ge, nor two cations that only share an edge. A bond is listed as broken or made only if their distance also changes by more than 0.5 Å.", "cells_with_a_value": 5, "doubts": ["Some of these results are doubtful; see the notes after them."], "median_barrier_to_permeation_eV": {"r²SCAN+rVV10": 1.2, "rev-vdW-DF2": 1.42, "PBE0-D3(BJ)": 1.27, "r²SCAN": 1.44}, "methods_with_dispersion_agree_on_that": {"on_the_sign": true, "spread_eV": 0.22, "as_a_percent_of_r²SCAN+rVV10's": 18}, "median_barrier_to_diffusion_eV": {"r²SCAN+rVV10": 2.52, "rev-vdW-DF2": 2.14, "PBE0-D3(BJ)": 2.6, "r²SCAN": 2.58}, "r²SCAN+rVV10's_medians_with_the_gas's_zero-point_energy_eV": {"permeation": 1.33, "diffusion": 2.56}, "rough_permeability": {"about": "By transition-state theory at each cell's highest top alone: (kT/h) × (q_top/q_gas) × exp(−E/kT) × L²/(3V) ÷ RT. E is the barrier to permeation with no zero-point energy, L the path's repeat and V the cell's volume. q_top is the partition function of the gas's vibrations there, less the lowest, and q_gas the free ideal gas's in a unit volume, both from the bottoms of their wells. Every method takes r²SCAN+rVV10's vibrations. For a dilute gas, the flux through a film is this times the difference in pressure, divided by the thickness. It leaves out other paths and tops, tunnelling, the film's own motion and any change in the film on heating. It's therefore uncertain by a power of ten at best, and by many where the barrier is high, the film is cold or the cells differ. At 25 °C the median cell's lowest site would be half full at about 1e-10 Pa, above which the gas isn't dilute and this may not hold.", "median_log10_of_mol_per_m_s_Pa": {"25 °C": {"r²SCAN+rVV10": -37.7, "rev-vdW-DF2": -41.4, "PBE0-D3(BJ)": -38.8, "r²SCAN": -41.8}, "200 °C": {"r²SCAN+rVV10": -29.6, "rev-vdW-DF2": -32.0, "PBE0-D3(BJ)": -30.4, "r²SCAN": -32.2}, "400 °C": {"r²SCAN+rVV10": -25.5, "rev-vdW-DF2": -27.1, "PBE0-D3(BJ)": -26.0, "r²SCAN": -27.3}, "900 °C": {"r²SCAN+rVV10": -21.2, "rev-vdW-DF2": -22.1, "PBE0-D3(BJ)": -21.5, "r²SCAN": -22.2}}, "r²SCAN+rVV10's_in_each_cell": {"25 °C": [-42.9, -26.4, -37.7, -43.3, -33.2], "200 °C": [-33.1, -22.7, -29.6, -33.2, -26.9], "400 °C": [-28.1, -20.7, -25.5, -28.1, -23.7], "900 °C": [-23.0, -18.7, -21.2, -22.8, -20.3]}}, "by_cell": {"cell 1": {"search": "The potential tried 70 windows and relaxed 137 hops among 77 sites, in 78,326 force calls. The path repeats after 10.8 Å. DFT was run at 1 of its 14 tops, and at 1 of rival paths.", "highest_top": {"energy_above_the_free_gas_eV": {"r²SCAN+rVV10": 1.47, "rev-vdW-DF2": 1.58, "PBE0-D3(BJ)": 1.56, "r²SCAN": 1.72}, "r²SCAN+rVV10": {"it_is": "a converged saddle", "zero-point_energy_above_the_free_gas's_eV": 0.15, "gas's_wavenumbers_per_cm": [420, 490, 590, 670, 950, 1610, 3330, 3710], "gas's_bonds_Å": [0.971, 0.984], "nearest_contacts_Å": "H···O 1.57, O···Mg 1.97, H···O 2.27, O···Si 2.28, H···Si 2.28, H···Si 2.31", "gas's_Bader_charge": -0.04, "from_its_centre_to_the_untouched_film's_nearest_atom_Å": 1.8, "film's_largest_move_Å": "O 1.39", "film's_strain_energy_eV": 1.49, "part_of_that_which_stays_once_the_film_is_relaxed_without_the_gas_eV": 0.16, "film's_bonds_changed": {"broken": {"Mg–O": 3}, "made": {"Mg–O": 4}}, "gas's_atoms_from_its_centre_Å": "O 0.06 0.01 0.03; H -0.33 0.64 -0.59; H -0.55 -0.77 0.05", "film's_atoms_within_4_Å_of_that_centre": "Mg 0.49 0.82 1.78; Si 2.27 -0.14 -0.50; O 1.41 -0.39 -1.91; O 2.13 0.99 0.64; O -1.79 -1.68 0.34; O -1.71 0.62 1.74; O -1.22 -0.80 -2.12; Si -1.95 -0.96 1.87; O -0.48 -1.40 2.47; Si 0.23 -0.70 -2.93; Si -2.19 -1.73 -1.21; O 2.65 -1.55 0.18; O 1.59 -0.09 3.21; O 1.07 2.52 2.48; O -1.45 2.36 -2.53; O 3.47 0.68 -1.32; Mg 2.53 -1.73 2.26; O -3.60 -0.92 -1.43; Mg -2.84 2.13 1.82"}}, "barrier_to_diffusion_eV": {"r²SCAN+rVV10": 2.87, "rev-vdW-DF2": 2.79, "PBE0-D3(BJ)": 2.88, "r²SCAN": 2.9}, "the_step_across_that_top_in_r²SCAN+rVV10": {"gas's_move_Å": 4.3, "film's_largest_move_Å": 1.3, "smallest_ring_found_that_the_gas_passes_through": "MgSi₄O₅", "top_above_the_minima_on_its_two_sides,_at_the_relaxations'_settings_eV": [2.4, 0.56]}}, "cell 2": {"search": "The potential tried 72 windows and relaxed 120 hops among 86 sites, in 71,413 force calls. The path repeats after 11.0 Å. DFT was run at 4 of its 9 tops, and at 2 of rival paths. It found a dip beside the highest, and so searched on beyond that.", "highest_top": {"energy_above_the_free_gas_eV": {"r²SCAN+rVV10": 0.52, "rev-vdW-DF2": 0.62, "PBE0-D3(BJ)": 0.62, "r²SCAN": 0.76}, "r²SCAN+rVV10": {"it_is": "a converged saddle", "zero-point_energy_above_the_free_gas's_eV": 0.13, "gas's_wavenumbers_per_cm": [320, 380, 740, 890, 960, 1670, 2970, 3480], "gas's_bonds_Å": [0.982, 1.009], "nearest_contacts_Å": "H···O 1.65, H···O 1.78, H···O 2.20, O···Si 2.30, O···O 2.40, H···Si 2.41", "gas's_Bader_charge": -0.06, "from_its_centre_to_the_untouched_film's_nearest_atom_Å": 1.65, "film's_largest_move_Å": "O 0.80", "film's_strain_energy_eV": 1.4, "film's_bonds_changed": "none", "gas's_atoms_from_its_centre_Å": "O -0.01 -0.03 0.06; H -0.69 0.32 -0.56; H 0.84 0.14 -0.46", "film's_atoms_within_4_Å_of_that_centre": "Si 0.12 0.78 2.21; O 1.25 -0.41 2.07; O -0.87 0.17 -2.32; O -1.33 1.51 1.54; O 1.74 0.48 -1.80; Mg -0.88 -1.79 -1.77; O -2.79 -0.03 -0.02; Si 0.54 0.86 -2.75; Si 2.64 -0.79 1.34; O 1.01 2.15 2.02; Si -2.71 1.45 0.67; O 2.37 -2.05 0.32; O -0.12 -3.16 -0.59; Mg -0.31 3.22 1.04; O 3.39 0.29 0.43; O -2.35 2.54 -0.52; Si 1.29 -3.27 0.19; O 0.22 2.46 -2.77; O -0.42 0.49 3.70; O 0.40 -2.24 -3.19; Mg 3.66 0.35 -1.57"}}, "barrier_to_diffusion_eV": {"r²SCAN+rVV10": 1.97, "rev-vdW-DF2": 1.93, "PBE0-D3(BJ)": 1.99, "r²SCAN": 1.99}, "the_step_across_that_top_in_r²SCAN+rVV10": {"gas's_move_Å": 2.1, "film's_largest_move_Å": 1.0, "smallest_ring_found_that_the_gas_passes_through": "Mg₂Si₅O₇", "top_above_the_minima_on_its_two_sides,_at_the_relaxations'_settings_eV": [1.09, 0.09]}}, "cell 3": {"search": "The potential tried 70 windows and relaxed 134 hops among 72 sites, in 72,967 force calls. The path repeats after 11.2 Å. DFT was run at 4 of its 6 tops, and at 5 of rival paths.", "highest_top": {"energy_above_the_free_gas_eV": {"r²SCAN+rVV10": 1.2, "rev-vdW-DF2": 1.42, "PBE0-D3(BJ)": 1.27, "r²SCAN": 1.44}, "r²SCAN+rVV10": {"it_is": "a converged saddle", "zero-point_energy_above_the_free_gas's_eV": 0.13, "gas's_wavenumbers_per_cm": [250, 310, 480, 610, 920, 1510, 3480, 3790], "gas's_bonds_Å": [0.967, 0.981], "nearest_contacts_Å": "H···O 1.85, H···O 1.90, O···Mg 2.16, H···Si 2.24, H···O 2.24, H···O 2.33", "gas's_Bader_charge": -0.05, "from_its_centre_to_the_untouched_film's_nearest_atom_Å": 1.75, "film's_largest_move_Å": "O 0.67", "film's_strain_energy_eV": 1.59, "film's_bonds_changed": "none", "gas's_atoms_from_its_centre_Å": "O 0.05 -0.03 -0.03; H -0.35 0.80 -0.31; H -0.49 -0.26 0.76", "film's_atoms_within_4_Å_of_that_centre": "Mg 0.36 -1.64 -1.44; O 1.19 1.78 -0.84; Si 2.25 0.53 -0.58; O -1.08 -2.19 -0.22; O -2.29 0.16 0.96; O 2.52 0.00 0.99; O 2.09 -0.67 -1.61; Si -2.39 -1.35 0.29; Si 1.60 -0.60 2.26; O 0.53 -1.78 2.19; O 0.77 0.72 2.73; Si 0.91 3.02 0.25; O -0.52 2.96 1.02; Mg -0.87 -3.22 1.53; O -0.17 -1.51 -3.44; Mg 0.76 2.63 -2.65; O -3.47 -1.35 -0.90; O 1.29 -3.33 -1.55; O -2.67 -2.37 1.59; O 2.20 3.01 1.20; O 0.88 0.93 -3.77; Mg -2.57 0.91 2.90; O 3.70 1.24 -0.83"}}, "barrier_to_diffusion_eV": {"r²SCAN+rVV10": 2.11, "rev-vdW-DF2": 2.14, "PBE0-D3(BJ)": 2.08, "r²SCAN": 2.12}, "the_step_across_that_top_in_r²SCAN+rVV10": {"gas's_move_Å": 2.1, "film's_largest_move_Å": 0.3, "smallest_ring_found_that_the_gas_passes_through": "Mg₂Si₅O₇", "top_above_the_minima_on_its_two_sides,_at_the_relaxations'_settings_eV": [1.0, 0.33]}}, "cell 4": {"search": "The potential tried 70 windows and relaxed 140 hops among 77 sites, in 83,306 force calls. The path repeats after 15.1 Å. DFT was run at 6 of its 19 tops, and at 10 of rival paths.", "highest_top": {"energy_above_the_free_gas_eV": {"r²SCAN+rVV10": 1.52, "rev-vdW-DF2": 1.69, "PBE0-D3(BJ)": 1.56, "r²SCAN": 1.77}, "r²SCAN+rVV10": {"it_is": "the highest of a few structures that were relaxed across the path, as no saddle converged near the proposed one", "zero-point_energy_above_the_free_gas's_eV": 0.14, "gas's_wavenumbers_per_cm": [340, 450, 520, 960, 1170, 1600, 3120, 3430], "gas's_bonds_Å": [0.986, 0.998], "nearest_contacts_Å": "H···O 1.69, H···O 1.94, O···Si 1.96, H···O 2.07, H···Si 2.11, H···O 2.25", "gas's_Bader_charge": -0.08, "from_its_centre_to_the_untouched_film's_nearest_atom_Å": 1.51, "film's_largest_move_Å": "O 0.81", "film's_strain_energy_eV": 1.98, "film's_bonds_changed": "none", "gas's_atoms_from_its_centre_Å": "O 0.03 0.06 0.03; H 0.44 -0.58 -0.59; H -0.85 -0.41 0.13", "film's_atoms_within_4_Å_of_that_centre": "Si 0.91 -0.12 1.77; O 2.00 -0.86 0.74; O -1.17 0.62 -2.04; O -0.60 -0.42 2.36; Mg 0.28 1.77 -1.79; O -2.19 -1.29 -0.41; O 1.20 1.48 1.81; Si -2.45 0.23 -1.09; O 0.65 -2.47 -0.95; O -2.66 1.18 0.22; Si 1.99 -2.28 -0.02; O 0.71 2.98 -0.36; Mg -2.43 0.29 2.09; Si 1.70 2.67 0.87; O 2.49 1.24 -1.96; Mg -1.19 -3.17 -0.40; O 1.85 -0.60 3.11; O 3.20 2.27 0.31"}}, "barrier_to_diffusion_eV": {"r²SCAN+rVV10": 3.09, "rev-vdW-DF2": 3.0, "PBE0-D3(BJ)": 3.05, "r²SCAN": 3.1}}, "cell 5": {"search": "The potential tried 70 windows and relaxed 128 hops among 75 sites, in 79,128 force calls. The path repeats after 15.6 Å. DFT was run at 5 of its 19 tops, and at 6 of rival paths.", "highest_top": {"energy_above_the_free_gas_eV": {"r²SCAN+rVV10": 0.94, "rev-vdW-DF2": 0.9, "PBE0-D3(BJ)": 1.03, "r²SCAN": 1.21}, "r²SCAN+rVV10": {"it_is": "a converged saddle", "zero-point_energy_above_the_free_gas's_eV": 0.12, "gas's_wavenumbers_per_cm": [460, 470, 500, 980, 1050, 1550, 2810, 3500], "gas's_bonds_Å": [0.981, 1.015], "nearest_contacts_Å": "H···O 1.51, O···Si 1.95, H···O 1.98, H···O 2.06, H···O 2.19, O···O 2.32", "gas's_Bader_charge": -0.05, "from_its_centre_to_the_untouched_film's_nearest_atom_Å": 1.23, "film's_largest_move_Å": "O 1.16", "film's_strain_energy_eV": 2.15, "film's_bonds_changed": {"broken": {"Mg–O": 1}, "made": {"Mg–O": 1}}, "gas's_atoms_from_its_centre_Å": "O 0.05 -0.02 -0.04; H -0.15 0.89 0.36; H -0.61 -0.63 0.35", "film's_atoms_within_4_Å_of_that_centre": "Si 0.25 -0.30 -1.97; O -1.27 -1.10 -1.68; O 1.87 -0.14 -1.48; Si 2.36 -0.40 0.06; O -0.16 2.04 1.34; O -2.46 0.04 0.44; O 2.14 0.77 1.18; O 2.00 -1.90 0.56; O -0.93 -2.59 0.89; Si -2.65 -0.40 -1.10; O -0.10 1.08 -2.74; Si 1.31 1.87 2.07; O 0.75 -1.58 2.99; O 0.69 -1.42 -3.14; Mg -2.83 -1.64 1.32; Si -0.53 -2.46 2.51; O -1.67 3.18 -0.35; Mg -1.03 -3.25 -1.20; Si -1.36 3.18 1.27; O -3.10 0.99 -1.82; O 0.99 1.18 3.47; Mg -0.59 0.03 3.78; O -1.79 -1.56 3.05; O 0.94 -3.55 -1.29; Si 1.91 -3.44 -0.02; Mg -3.46 1.92 0.17; O 3.97 -0.43 -0.14"}}, "barrier_to_diffusion_eV": {"r²SCAN+rVV10": 2.52, "rev-vdW-DF2": 2.08, "PBE0-D3(BJ)": 2.6, "r²SCAN": 2.58}, "the_step_across_that_top_in_r²SCAN+rVV10": {"gas's_move_Å": 2.4, "film's_largest_move_Å": 0.8, "smallest_ring_found_that_the_gas_passes_through": "MgSi₅O₆", "top_above_the_minima_on_its_two_sides,_at_the_relaxations'_settings_eV": [0.81, 0.57]}}}, "notes_on_the_results": {"doubts": ["The gas broke up or bonded to the film in 139 of the learned potential's 1178 relaxations to a site, and in r²SCAN+rVV10's runs at 6 of 55 sites and tops. Those runs are left out. Many starts force it into tight places, so that share isn't a likelihood. Such a reaction could hold it more tightly, or carry it through in another form. A path also has to go round any hop in which it reacts, which can make the barrier far higher.", "The search in cell 1 stopped at its limit, so a lower path is more likely to have been missed there.", "The search in cell 2 stopped at its limit, so a lower path is more likely to have been missed there.", "In cell 3, r²SCAN+rVV10 confirmed no saddle at 1 of the path's tops, and slid well aside and below the proposal there, so the value may be too low.", "The search in cell 3 stopped at its limit, so a lower path is more likely to have been missed there.", "In r²SCAN+rVV10 the gas reacts with the film on its way down from cell 4's highest top. That top is still counted, but the gas wouldn't stay whole on that path.", "In cell 4, r²SCAN+rVV10 confirmed no saddle at 1 of the path's tops, and slid well aside and below the proposal there, so the value may be too low.", "The search in cell 4 stopped at its limit, so a lower path is more likely to have been missed there.", "In cell 5, r²SCAN+rVV10 confirmed no saddle at 2 of the path's tops, and slid well aside and below the proposal there, so the value may be too low.", "The search in cell 5 stopped at its limit, so a lower path is more likely to have been missed there."]}, "run_times": ["r²SCAN+rVV10 relaxation and vibrations of the free gas, in VASP (3 atoms): 507 s on 16 vCPUs (Intel Xeon).", "single points in r²SCAN+rVV10, then rev-vdW-DF2, then r²SCAN, then PBE0-D3(BJ), in VASP, 16 runs (3 to 113 atoms): 158 to 1,736 s each on 16 vCPUs (AMD EPYC, Intel Xeon).", "r²SCAN+rVV10 relaxation of the film alone, in VASP, 13 runs (110 atoms): 108 to 710 s each on 16 vCPUs (AMD EPYC, Intel Xeon).", "the search for sites and paths with the learned potential PET-MAD-S 1.6, 5 runs (113 atoms): 9,824 to 10,900 s each on 16 vCPUs (AMD EPYC).", "r²SCAN+rVV10 relaxation of the gas at a site, in VASP, 11 runs (113 atoms): 152 to 595 s each on 16 vCPUs (AMD EPYC, Intel Xeon).", "r²SCAN+rVV10 search for the saddle at a top, in VASP, 45 runs (113 atoms): 295 to 4,028 s each on 16 vCPUs (AMD EPYC, Intel Xeon).", "r²SCAN+rVV10 relaxations from both sides of the highest top, in VASP, 5 runs (113 atoms): 1,265 to 1,628 s each on 16 vCPUs (AMD EPYC).", "single points in r²SCAN+rVV10, in VASP, 10 runs (110 atoms): 161 to 452 s each on 16 vCPUs (AMD EPYC, Intel Xeon).", "r²SCAN+rVV10 vibrations of the gas in the held film, in VASP, 10 runs (113 atoms): 717 to 1,502 s each on 16 vCPUs (AMD EPYC, Intel Xeon)."]}